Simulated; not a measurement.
{"formula": "La2NiRu", "space_group": "Amm2", "property": "relaxed structure and formation energy", "method": {"name": "r²SCAN", "program": "dft", "known_error": "On alloys and other crystals with few anions or none in our tests, it missed measured formation enthalpies by 0.05 eV per atom and volumes by 1.5% on average. Its competing phases and elements may have used any of our builds. Put on one zero, their energies agreed within 0.13 meV per atom in nine of ten, but about one magnetic run in fifty ended in another state."}, "notes": ["A learned potential took the relaxation's first steps, and DFT finished it. No distortion of lower symmetry was looked for, except any that an order of spins or orbitals brings, so the crystal may be unstable against one.", "The hull is built from a list of measured and predicted phases of these elements, in the same method. Most of those were relaxed by a learned potential and then loosely by DFT, which in a few left the potential's cell as it was.", "In our tests the cohesive energies of 22 transition metals missed by 0.4 eV per atom on average, and a compound carries its elements' errors in proportion.", "The states at the Fermi level are averaged over about 0.1 eV.", "A label such as La1 counts that element's sites, in the structure's order.", "The formation energy is relative to double hcp La, ferromagnetic fcc Ni and hcp Ru."], "caution": "Some of these results are doubtful; see the notes after them.", "structure": {"cell": {"a": 4.026, "b": 3.986, "c": 11.518}, "sites": [["La", "2a", 0, 0, 0], ["La", "2b", 0.5, 0, 0.2756], ["Ni", "2a", 0, 0, 0.7061], ["Ru", "2b", 0.5, 0, 0.5645]], "relaxed_in": "r²SCAN", "before_relaxation": {"source": "a calculated one from the Open Quantum Materials Database", "space_group": "Amm2", "cell": {"a": 4.131, "b": 4.005, "c": 11.092}, "sites": [["La", "2a", 0, 0, 0], ["La", "2b", 0.5, 0, 0.281], ["Ni", "2a", 0, 0, 0.7107], ["Ru", "2b", 0.5, 0, 0.5625]]}}, "values": {"formation_energy_eV_per_atom": -0.229, "energy_above_hull_meV_per_atom": 62, "cohesive_energy_eV_per_atom": 4.93, "band_gap_eV": 0.0, "states_at_fermi_level_per_eV_per_atom": 0.41, "unenhanced_sommerfeld_coefficient_mJ_per_K2_per_mol_of_atoms": 0.97, "density_g_per_cm3": 7.86, "volume_Å3_per_atom": 23.1, "magnetic_order": "none", "dimensions_of_bonding": 3, "is_polar": true, "nearest_neighbours_Å": {"Ni–Ru": 2.59, "La–Ru": 2.93, "La–Ni": 2.94}, "neighbours": {"La1": "4 Ru at 2.93 Å, 3 Ni (2 at 3.10 and 1 at 3.38 Å) and 10 La at 3.76 to 4.03 Å", "La2": "4 Ni at 2.94 Å, 3 Ru (2 at 3.14 and 1 at 3.33 Å) and 10 La at 3.76 to 4.03 Å", "Ni": "2 Ru at 2.59 Å (102° apart) and 7 La (4 at 2.94, 2 at 3.10 and 1 at 3.38 Å)", "Ru": "2 Ni at 2.59 Å (102° apart) and 7 La (4 at 2.93, 2 at 3.14 and 1 at 3.33 Å)"}, "shortest_distances_of_other_pairs_Å": {"Ni–Ni": 3.99, "Ru–Ru": 3.99}, "lowest_mixture_of_other_formulas": [{"formula": "La2Ru", "space_group": "Pnma", "share_of_atoms": 0.522, "formation_energy_eV_per_atom": -0.319, "structure_is_from": "OQMD"}, {"formula": "La7Ni16", "space_group": "I-42m", "share_of_atoms": 0.25, "formation_energy_eV_per_atom": -0.278, "structure_is_from": "the Materials Project"}, {"formula": "LaNiRu", "space_group": "Imma", "share_of_atoms": 0.228, "formation_energy_eV_per_atom": -0.239, "structure_is_by_analogy": true}], "energy_above_that_mixture_meV_per_atom": 62}, "notes_on_the_results": {"notes": ["Another structure of this formula, one from Alexandria in space group P2_1/m, lies 18 meV per atom below the crystal. That structure has a formation energy of −0.247 eV per atom and 23.0 Å³ per atom, and is listed with 8 atoms in its primitive cell. On its own mesh of k-points, that structure's gap is zero in r²SCAN.", "No lower state came from starting with parallel or opposed spins."]}, "run_times": {"relaxation_and_ground_state": ["The learned potential PET-OMat, first guess at the structure, which DFT may not use (4 atoms): 11 s on 4 vCPUs (Intel Xeon).", "r²SCAN single point, 11 runs: from 6 s (4 atoms, 324 k-points, light settings) to 33 s (8 atoms, 189 k-points, spin-polarised, light settings) on 4 vCPUs (AMD EPYC), summing to 2.8 min.", "r²SCAN single point, 2 runs (8 atoms, spin-polarised, light settings): 15 s (200 k-points) and 17 s (270 k-points) on 16 vCPUs (AMD EPYC).", "r²SCAN relaxation (4 atoms, 400 k-points, 6 steps): 23 s on 4 vCPUs (AMD EPYC).", "r²SCAN relaxation (4 atoms, 2,304 k-points, 6 steps): 34 s on 16 vCPUs (AMD EPYC).", "r²SCAN single point with band energies (4 atoms, 480 k-points, bands at 369 k-points): 20 s on 4 vCPUs (AMD EPYC).", "Together these used 32 vCPU-minutes."]}}